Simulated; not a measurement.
{"formula": "YPdBi", "space_group": "F-43m", "property": "point defect", "of": {"defect": "Bi vacancy"}, "method": {"name": "HSE06 supercell at one k-point, with the atoms held where r²SCAN left them after a search in PBEsol, and corrected for its size", "program": "VASP 6.6.1, with our DFT code for the band gap and the permittivities, and pydefect 0.10.1 for the correction", "known_error": "This sort of defect wasn't checked systematically, but donors' levels deeper than 0.1 eV were 0.3 eV from measured ones on average, and anion vacancies' 0.5 eV."}, "notes": ["Charges from +3 to −1 were calculated, in a supercell of 48 atoms whose images lie 11.6 Å apart. There, at one mean-value k-point, away from Γ, VASP relaxed 13 defect structures with PBEsol, and then, with r²SCAN, the best at each charge that the defect held. A relaxation stops, often at its first step in the second functional, once it is predicted to gain under 4 meV more in the first or 8 meV in the second, and that gain is counted. One that runs out of steps may have up to 50 meV left. The size correction (after Kumagai and Oba) uses a static permittivity of 19.9, from our DFT code's perturbation theory with r²SCAN. That functional gives this crystal a direct gap of only 0.18 eV, so the permittivity is a rough one, from a coarse k-mesh that avoids the points of high symmetry.", "This method has missed carriers that trap themselves on low-spin Co in its oxides, so it may miss one on Pd here, and a level near a band edge may in truth be deeper.", "The remaining notes are on the crystal's structure and ground state.", "The ground state's two gaps alone don't show whether spin–orbit coupling has inverted the bands.", "Without spin–orbit coupling, the gap in r²SCAN of a compound of Pb, Bi or Po can be far wider than the real one, as it is in PbTe and Bi₂Te₃.", "With spin–orbit coupling a gap in r²SCAN is usually too narrow, unless the bands are inverted, so it needn't be nearer the real one than the gap without."], "caution": "Some of these results are doubtful; see the notes after them.", "structure": {"cell": {"a": 6.686}, "sites": [["Y", "4a", 0, 0, 0], ["Pd", "4c", 0.25, 0.25, 0.25], ["Bi", "4b", 0.5, 0.5, 0.5]], "relaxed_in": "r²SCAN", "starting_structure": "a calculated one from the Materials Project"}, "values": {"host_band_gap_eV": 0.3}, "ground_state": {"method": "r²SCAN", "program": "our DFT code", "energy_above_hull_meV_per_atom": 0, "magnetic_order": "none"}, "notes_on_the_results": {"notes": ["VASP then ran HSE06 on three of the defect's structures and on the perfect cell, with the atoms held. Those are the states that were stable in r²SCAN or might become so, and the hybrid hasn't tested any other charge. The valence-band top is the perfect cell's highest level, moved by r²SCAN's step from its k-point to the true top, and the gap of 0.3 eV is HSE06's by our DFT code. These values leave out spin–orbit coupling, which narrows the ground state's gap by 0.12 eV.", "A carrier is widely spread in the hybrid. In so small a cell its exchange with itself and the size correction then make its level too deep, so that isn't settled.", "As the Fermi level rises through the gap, the defect's charge goes from +1 to 0. (+1/0) isn't settled, and came out 0.16 eV above the valence-band top and 0.14 eV below the conduction-band bottom. No negative state was found to be stable in the gap (though the crossing (0/−1) lies only 0.06 eV inside the conduction band).", "Counting from the valence-band top, the study from r²SCAN's energies, in the same gap, has (+1/0) at 0.08 eV.", "At a charge of +1, its 4 nearest Pd (at first 2.90 Å away) move about 0.1 Å outwards, and its 6 nearest Y (at first 3.34 Å away) move by under 0.05 Å on average. At a charge of 0, with one unpaired electron and 53% of the atoms' spin on four Y and one Pd, its 4 nearest Pd (at first 2.90 Å away) move about 0.05 Å outwards, and its 6 nearest Y (at first 3.34 Å away) move about 0.05 Å inwards.", "At a charge of 0 a carrier has a wide orbital, which in so small a cell gains up to 0.11 eV too much by exchange with itself, so it may be bound that much less."]}, "run_times": {"this_property": ["Our DFT code, r²SCAN single point (3 atoms, 5×5×5 k-mesh): 5 s on 4 vCPUs (AMD EPYC).", "Our DFT code, HSE06 single point with band energies, 4 runs (3 atoms, 6×6×6 k-mesh): from 14 s (bands at 1 k-point) to 19 s (bands at 2 k-points) on 16 vCPUs (AMD EPYC), summing to 68 s.", "Our DFT code, r²SCAN single point with band energies (3 atoms, 6×6×6 k-mesh, bands at 4 k-points): 6 s on 4 vCPUs (AMD EPYC).", "Our DFT code, r²SCAN DFPT permittivity and Born charges with their ground state (3 atoms, 5×5×5 k-mesh): 35 s on 4 vCPUs (AMD EPYC).", "Our DFT code, r²SCAN DFPT Γ-point phonons with their ground state (3 atoms, 5×5×5 k-mesh): 47 s on 4 vCPUs (AMD EPYC).", "pydefect, finite-size charge corrections, 16 runs: 1 to 3 s each on 4 vCPUs, summing to 31 s.", "Its runs, timed or not, include those on the perfect crystal, and the semilocal search for the defect's structures."]}}